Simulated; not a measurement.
{"formula": "MgZn3Se4", "space_group": "P-43m", "property": "a dopant's or impurity's charge states, levels and formation energy", "of": {"defect": "Ta on Mg's site"}, "series": ["Guests on Mg's site in MgZn3Se4 (P-43m)", "Ta on Mg's site in different crystals"], "results": {"r²SCAN": {"method": {"name": "r²SCAN supercell at one k-point, searched from several starting structures in PBEsol, corrected for its size, and set against HSE06's band edges, with the energies of the states that are stable or nearly so from a larger supercell of 96 atoms", "program": "VASP 6.6.1 for the supercells and the alignment of the band edges, and our DFT code for the host's permittivities, gap in HSE06 and competing phases, with our own scripts for the search, the relaxations and the size correction", "known_error": "As it's run here, against 33 measured levels of 4d and 5d metals on a site (21 in Si or Ge), this method was 0.18 eV off on average, or 14% of the gap (35% at worst), and mostly too high, where guessing mid-gap is 26% off. Any that it didn't find in the gap (5) count as at its edge. That passed our mark. The tests of the method as it's run here weren't blind: the calculation, and our rules for which values count, were refined after results on those cases had been seen, though nothing was fitted to them. Formation energies were checked only for 8 interstitial 3d metals in Si, and were 0.43 eV (16%) from measured ones on average, and mostly too low.", "formation_energies": "They are VASP's, all lowered by 0.03 eV, which is our DFT code's difference from it on single points at a charge of +1, each with its own elements. That is because VASP's PAW files here are lighter."}, "values": {"host_band_gap_in_HSE06_eV": 2.64, "stable_charges": [3, 2, 1, 0], "further_charges_may_be_stable": true, "transition_levels": [{"charges": "+3/+2", "above_valence_band_eV": 0.69, "below_conduction_band_eV": 1.95}, {"charges": "+2/+1", "above_valence_band_eV": 1.1, "below_conduction_band_eV": 1.54}, {"charges": "+1/0", "above_valence_band_eV": null, "below_conduction_band_eV": null}], "formation_energy_with_fermi_level_at_valence_band_top_eV": {"+3": -1.28, "+2": -0.59, "+1": 0.51, "0": null}, "formation_energy_with_fermi_level_in_mid_gap_eV": 1.83, "growth_for_these_energies": {"favours_the_defect": "most", "chemical_potentials_from_elements_at_0_K_eV": {"Ta": -0.07, "Mg": -1.49}, "in_equilibrium_with": ["the phases into which the crystal would decompose, in its place", "solid Ta₃Se₂ (structure by analogy)", "solid MgTa₄Se₈ (structure by analogy)", "solid MgSe from the Materials Project"]}, "unpaired_electrons": {"+3": 0, "+2": 1, "+1": 2}, "capture_of_a_carrier": {"charge_before": 2, "captures": "electron", "zero_phonon_line_eV": 1.54, "relaxation_energy_eV": 0.29, "mean_phonon_energy_meV": 23, "huang_rhys_factor": 12.3, "classical_barrier_to_nonradiative_capture_eV": 1.39, "emission_peak_if_radiative_eV": 1.26, "emission_width_at_300_K_eV": 0.3}}, "bader_charges": {"method": "Bader's partition of r²SCAN's density in our DFT code, on VASP's structures and spins, in units of e. They are usually much smaller than formal charges.", "by_the_cell's_charge": {"+3": {"guest": 1.93, "atom_that_it_replaces": 1.64, "nearest_neighbours": [{"element": "Se", "count": 4, "mean_charge": -0.81, "in_the_perfect_crystal": -1.04}]}, "+2": {"guest": 1.75, "atom_that_it_replaces": 1.64, "nearest_neighbours": [{"element": "Se", "count": 4, "mean_charge": -0.86, "in_the_perfect_crystal": -1.04}]}, "+1": {"guest": 1.51, "atom_that_it_replaces": 1.64, "nearest_neighbours": [{"element": "Se", "count": 4, "mean_charge": -0.89, "in_the_perfect_crystal": -1.04}]}}}, "second_code": {"method": "Our DFT code repeated the stable states in r²SCAN as single points on VASP's structures and spins, with its own PAW files and its own energies of the elements. It then searched each for a lower electronic state, with the spin free and the atoms held. The structures, the band edges, any change in a larger supercell and any hydrogen-like estimate are taken from the first calculation, so those aren't checked.", "levels_above_valence_band": {"(+3/+2)": {"VASP_eV": 0.69, "dft_eV": 0.69, "difference_as_percent_of_the_gap": -0.3}, "(+2/+1)": {"VASP_eV": 1.1, "dft_eV": 1.1, "difference_as_percent_of_the_gap": 0.2}}, "formation_energy_from_the_elements_in_mid_gap": {"VASP_eV": 3.27, "dft_eV": 3.24, "difference_as_percent": -1.0}, "search_by_charge": {"+3": "It found no state more than 0.05 eV lower.", "+2": "It found no state more than 0.05 eV lower.", "+1": "It found no state more than 0.05 eV lower."}}, "g0w0": {"method": "Our DFT code ran G₀W₀ from r²SCAN, without spin–orbit coupling, on the host's own cell, with a k-mesh of 3×3×3, and on the defect's closed shells, with the supercell's 48 sites and one k-point. A closed shell's quasiparticle gives the level with the atoms held, and our own code corrects that for the cell's size, taking its charge as a point. VASP's energy of the relaxation that follows is added where an electron leaves, and subtracted where one arrives. A level that takes several electrons at once is the mean of its steps. These levels weren't converged in the cell's size or checked against measurements, and a d or f level can depend strongly on the functional from which G₀W₀ starts.", "host's_gap_eV": 3.07, "levels": {"(+3/+2)": {"r²SCAN's_level_as_percent_of_HSE06's_gap": 26, "G₀W₀'s_level_above_its_valence_band_eV": 0.97, "as_percent_of_its_gap": 32, "steps": [{"from_charge": 3, "to_charge": 2, "G₀W₀'s_level_with_the_atoms_held_eV": 1.17, "r²SCAN's_relaxation_energy_eV": 0.24, "change_in_a_larger_supercell_eV": 0.04}]}}}}, "HSE06": {"method": {"name": "HSE06 supercell at one k-point, with the atoms relaxed from where r²SCAN left them after a search in PBEsol, and corrected for its size, with r²SCAN's changes of energy in a larger supercell of 96 atoms", "program": "Our DFT code, after the semilocal runs in VASP 6.6.1, with our own scripts for the search, the relaxations and the size correction", "known_error": "As it's run here, against 33 measured levels of 4d and 5d metals on a site (21 in Si or Ge), this method was 0.12 eV off on average, or 10% of the gap (32% at worst), and mostly too high, where guessing mid-gap is 26% off. Any that it didn't find in the gap (6) count as at its edge. That passed our mark. The tests of the method as it's run here weren't blind: the calculation, and our rules for which values count, were refined after results on those cases had been seen, though nothing was fitted to them."}, "values": {"host_band_gap_eV": 2.64, "stable_charges": [3, 2, 1, 0], "further_charges_may_be_stable": true, "transition_levels": [{"charges": "+3/+2", "above_valence_band_eV": 0.58, "below_conduction_band_eV": 2.06}, {"charges": "+2/+1", "above_valence_band_eV": 1.08, "below_conduction_band_eV": 1.56}, {"charges": "+1/0", "above_valence_band_eV": null, "below_conduction_band_eV": null}], "capture_of_a_carrier": {"charge_before": 2, "captures": "electron", "zero_phonon_line_eV": 1.56, "relaxation_energy_eV": 0.32, "mean_phonon_energy_meV": 24, "huang_rhys_factor": 13.3, "classical_barrier_to_nonradiative_capture_eV": 1.19, "emission_peak_if_radiative_eV": 1.24, "emission_width_at_300_K_eV": 0.31}}}, "DD-RSH-CAM": {"method": {"name": "DD-RSH-CAM supercell at one k-point, with the atoms relaxed from where r²SCAN left them after a search in PBEsol, and corrected for its size, with r²SCAN's changes of energy in a larger supercell of 96 atoms", "program": "Our DFT code, after the semilocal runs in VASP 6.6.1, with our own scripts for the search, the relaxations and the size correction", "known_error": "As it's run here, against 31 measured levels of 4d and 5d metals on a site (21 in Si or Ge), this method was 0.17 eV off on average, or 13% of the gap (32% at worst), and mostly too high, where guessing mid-gap is 25% off. Any that it didn't find in the gap (6) count as at its edge. That passed our mark. It gave no value for 2 more. The tests of the method as it's run here weren't blind: the calculation, and our rules for which values count, were refined after results on those cases had been seen, though nothing was fitted to them."}, "values": {"host_band_gap_eV": 3.37, "stable_charges": [3, 2, 1, 0], "transition_levels": [{"charges": "+3/+2", "above_valence_band_eV": 0.79, "below_conduction_band_eV": 2.59}, {"charges": "+2/+1", "above_valence_band_eV": 1.3, "below_conduction_band_eV": 2.07}, {"charges": "+1/0", "above_valence_band_eV": 3.03, "below_conduction_band_eV": 0.34}], "capture_of_a_carrier": {"charge_before": 2, "captures": "electron", "zero_phonon_line_eV": 2.07, "relaxation_energy_eV": 0.32, "mean_phonon_energy_meV": 24, "huang_rhys_factor": 13.0, "classical_barrier_to_nonradiative_capture_eV": 2.44, "emission_peak_if_radiative_eV": 1.76, "emission_width_at_300_K_eV": 0.31}}}}, "agreement": "The functionals r²SCAN, HSE06 and DD-RSH-CAM agree that this defect can turn positive (a donor level), and that it is stable at a charge of +3, +2, +1 and 0. A level counts here however deep it is, and needn't dope the crystal. Further charges may be stable in r²SCAN and HSE06. Of the levels that can be compared, (+3/+2) differs most: r²SCAN, HSE06 and DD-RSH-CAM put it 26%, 22% and 23% of the way up their gaps, and differ by 4% of the gap. Levels that aren't settled in r²SCAN and HSE06 are left out of this comparison, and may differ more. These results aren't independent: the hybrids start from r²SCAN's structures and spins, or from each other's, and try no other charge, and r²SCAN takes HSE06's band edges.", "formation_energy_from_the_elements_in_mid_gap": {"about": "The guest comes from its element at 0 K, and any atom that it replaces returns to its own, so no compound limits their chemical potentials. The Fermi level is in the middle of HSE06's gap, and each method has its own lowest charge there. The elements have r²SCAN's structures and magnetic orders in each method, but for weak moments and moves worth under 0.05 eV, and any change that r²SCAN found in a larger supercell is added in each. Unless it's noted otherwise, the r²SCAN and rev-vdW-DF2 values are VASP's, shifted by our DFT code's difference from it on single points in r²SCAN. The HSE06 value comes from the same code and supercells as its levels, with no dispersion forces. The rev-vdW-DF2 value comes from single points in VASP on r²SCAN's structures and spins, at each charge within 0.5 eV of the lowest in r²SCAN. HSE06's and rev-vdW-DF2's formation energies haven't been checked against measurements.", "r²SCAN": {"program": "VASP, shifted towards our DFT code", "charge": 1, "energy_eV": 3.24}, "HSE06": {"no_value": "It isn't settled in this method."}, "rev-vdW-DF2": {"program": "VASP, shifted towards our DFT code", "charge": 1, "energy_eV": 3.56}, "agreement": {"on_the_sign": "they agree", "spread_eV": 0.32, "spread_as_percent_of_the_mean_size": 9}}, "explaining_quantities": {"about": "These are for the first supercell, and the charges that came out stable, except those whose energy is only an estimate. Each functional relaxes from the last one's structure, and stops once it's predicted to gain under 8 meV more (16 in r²SCAN, after its first step), so distances may be a few hundredths of an Å off its own minimum, or still the last one's. One k-point can split bonds that should be equal, by as much as 6% for a soft centre in a narrow gap, and so a splitting of that size doesn't show a real distortion. A guest's move off its site may be false too. Orbitals are Kohn–Sham ones at the supercell's one k-point, which misses the band edges, and count from that functional's own valence-band top with no correction for the cell's charge, so they aren't transition levels. The nearest atoms needn't all be bonded.", "host_band_edges_on_r²SCAN's_structure_with_the_mean_potentials_aligned": {"r²SCAN": {"valence_band_top_eV": 0.0, "conduction_band_bottom_eV": 2.12}, "HSE06": {"valence_band_top_eV": -0.35, "conduction_band_bottom_eV": 2.29}}, "host_static_permittivity_in_r²SCAN_principal_values": [8.8, 8.8, 8.8], "r²SCAN": {"moments_and_shares": "within VASP's atomic spheres", "nearest_atoms_of_the_replaced_atom_Å": {"Se": [2.54, 2.54, 2.54, 2.54]}, "by_charge": {"+3": {"nearest_atoms_Å": {"Se": [2.44, 2.45, 2.45, 2.45]}, "guest_off_its_site_Å": 0.02, "largest_move_of_a_host_atom_Å": 0.19, "the_cell's_moment_μB": 0, "highest_filled_orbital": {"eV": -0.54, "percent_on_the_guest": 0}, "lowest_empty_orbital": {"eV": 1.24, "percent_on_the_guest": 70}}, "+2": {"nearest_atoms_Å": {"Se": [2.47, 2.48, 2.48, 2.48]}, "guest_off_its_site_Å": 0.0, "largest_move_of_a_host_atom_Å": 0.12, "the_cell's_moment_μB": 1, "moment_on_the_guest_μB": 0.68, "highest_filled_orbital": {"eV": 0.86, "percent_on_the_guest": 68}, "lowest_empty_orbital": {"eV": 1.33, "percent_on_the_guest": 72}}, "+1": {"nearest_atoms_Å": {"Se": [2.53, 2.53, 2.53, 2.53]}, "guest_off_its_site_Å": 0.01, "largest_move_of_a_host_atom_Å": 0.06, "the_cell's_moment_μB": 2, "moment_on_the_guest_μB": 1.29, "highest_filled_orbital": {"eV": 1.14, "percent_on_the_guest": 72}, "lowest_empty_orbital": {"eV": 2.66, "percent_on_the_guest": 62}}}}, "HSE06": {"moments_and_shares": "Hirshfeld's and Voronoi's, in our DFT code", "nearest_atoms_of_the_replaced_atom_Å": {"Se": [2.54, 2.54, 2.54, 2.54]}, "by_charge": {"+3": {"nearest_atoms_Å": {"Se": [2.42, 2.42, 2.43, 2.43]}, "guest_off_its_site_Å": 0.02, "largest_move_of_a_host_atom_Å": 0.19, "the_cell's_moment_μB": 0, "highest_filled_orbital": {"eV": -0.58, "percent_on_the_guest": 0}, "lowest_empty_orbital": {"eV": 1.84, "percent_on_the_guest": 54}}, "+2": {"nearest_atoms_Å": {"Se": [2.46, 2.47, 2.47, 2.47]}, "guest_off_its_site_Å": 0.01, "largest_move_of_a_host_atom_Å": 0.12, "the_cell's_moment_μB": 1, "moment_on_the_guest_μB": 0.77, "highest_filled_orbital": {"eV": 0.78, "percent_on_the_guest": 54}, "lowest_empty_orbital": {"eV": 2.02, "percent_on_the_guest": 57}}, "+1": {"nearest_atoms_Å": {"Se": [2.52, 2.52, 2.52, 2.52]}, "guest_off_its_site_Å": 0.0, "largest_move_of_a_host_atom_Å": 0.06, "the_cell's_moment_μB": 2, "moment_on_the_guest_μB": 1.52, "highest_filled_orbital": {"eV": 1.12, "percent_on_the_guest": 59}, "lowest_empty_orbital": {"eV": 3.25, "percent_on_the_guest": 45}}}}, "DD-RSH-CAM": {"moments_and_shares": "Hirshfeld's and Voronoi's, in our DFT code", "nearest_atoms_of_the_replaced_atom_Å": {"Se": [2.53, 2.53, 2.53, 2.53]}, "by_charge": {"+3": {"nearest_atoms_Å": {"Se": [2.42, 2.42, 2.42, 2.42]}, "guest_off_its_site_Å": 0.02, "largest_move_of_a_host_atom_Å": 0.19, "the_cell's_moment_μB": 0, "highest_filled_orbital": {"eV": -0.59, "percent_on_the_guest": 0}, "lowest_empty_orbital": {"eV": 2.39, "percent_on_the_guest": 54}}, "+2": {"nearest_atoms_Å": {"Se": [2.47, 2.47, 2.48, 2.48]}, "guest_off_its_site_Å": 0.01, "largest_move_of_a_host_atom_Å": 0.12, "the_cell's_moment_μB": 1, "moment_on_the_guest_μB": 0.79, "highest_filled_orbital": {"eV": 0.65, "percent_on_the_guest": 52}, "lowest_empty_orbital": {"eV": 2.54, "percent_on_the_guest": 58}}, "+1": {"nearest_atoms_Å": {"Se": [2.53, 2.53, 2.54, 2.54]}, "guest_off_its_site_Å": 0.01, "largest_move_of_a_host_atom_Å": 0.06, "the_cell's_moment_μB": 2, "moment_on_the_guest_μB": 1.56, "highest_filled_orbital": {"eV": 0.99, "percent_on_the_guest": 58}, "lowest_empty_orbital": {"eV": 3.85, "percent_on_the_guest": 46}}, "0": {"nearest_atoms_Å": {"Se": [2.52, 2.6, 2.6, 2.6]}, "guest_off_its_site_Å": 0.38, "largest_move_of_a_host_atom_Å": 0.37, "the_cell's_moment_μB": 3, "moment_on_the_guest_μB": 2.18, "highest_filled_orbital": {"eV": 2.36, "percent_on_the_guest": 52}, "lowest_empty_orbital": {"eV": 4.35, "percent_on_the_guest": 43}}}}}, "structure": {"host": {"relaxed_in": "r²SCAN", "relaxed_by": "our DFT code", "cell": {"a": 5.738}, "sites": [["Mg", "1a", 0, 0, 0], ["Zn", "3c", 0, 0.5, 0.5], ["Se", "4e", 0.2562, 0.2562, 0.2562]], "starting_structure": "an ordered model of a disordered alloy, made by putting other elements into a structure from the Materials Project or the Crystallography Open Database and relaxing it with the learned potential PET-OMat"}, "defect_in_r²SCAN": {"supercell_vectors_Å": [[-5.738, -5.738, 5.738], [-5.738, 5.738, 5.738], [-5.738, 0.0, -11.475]], "the_16_nearest_atoms_from_the_guest_by_charge_Å": {"+3": [["Se", 1.41, 1.41, 1.41], ["Se", -1.41, 1.41, -1.42], ["Se", 1.42, -1.41, -1.42], ["Se", -1.41, -1.42, 1.41], ["Zn", -2.93, -2.95, -0.16], ["Zn", -0.14, -2.94, -2.95], ["Zn", -2.95, 0.12, 2.95], ["Zn", 2.94, -2.95, 0.15], ["Zn", 0.16, -2.95, 2.95], ["Zn", -0.09, 2.93, 2.97], ["Zn", 2.97, 2.93, -0.1], ["Zn", -2.97, 2.94, 0.09], ["Zn", 2.95, 0.12, -2.96], ["Zn", 0.1, 2.94, -2.98], ["Zn", -2.97, -0.15, -2.96], ["Zn", 2.98, -0.15, 2.96]], "+2": [["Se", 1.42, 1.46, 1.4], ["Se", -1.42, 1.46, -1.41], ["Se", 1.42, -1.46, -1.42], ["Se", -1.42, -1.46, 1.42], ["Zn", 2.91, -2.9, 0.09], ["Zn", -2.91, 0.08, 2.91], ["Zn", -2.91, -2.91, -0.09], ["Zn", 0.09, -2.92, 2.91], ["Zn", -0.05, 2.9, 2.93], ["Zn", -0.09, -2.92, -2.91], ["Zn", 2.92, 0.08, -2.92], ["Zn", -2.93, 2.91, 0.06], ["Zn", 0.06, 2.91, -2.93], ["Zn", 2.92, -0.09, 2.93], ["Zn", -2.93, -0.1, -2.92], ["Zn", 2.94, 2.92, -0.06]], "+1": [["Se", 1.46, 1.45, 1.46], ["Se", -1.46, 1.45, -1.46], ["Se", -1.46, -1.46, 1.46], ["Se", 1.46, -1.46, -1.46], ["Zn", -2.89, -2.89, -0.05], ["Zn", -0.03, 2.88, 2.9], ["Zn", 0.04, -2.89, 2.89], ["Zn", 2.89, -2.89, 0.04], ["Zn", -2.9, 2.89, 0.03], ["Zn", -0.04, -2.89, -2.89], ["Zn", 0.03, 2.88, -2.9], ["Zn", -2.89, 0.03, 2.9], ["Zn", 2.9, 2.89, -0.03], ["Zn", 2.9, 0.03, -2.9], ["Zn", 2.91, -0.05, 2.89], ["Zn", -2.91, -0.05, -2.9]]}}}, "notes": {"on all the methods": ["Charges from +3 to −3 were calculated, in a supercell of 48 atoms whose images lie 9.9 Å apart. There, at one mean-value k-point, away from Γ, VASP relaxed 59 defect structures with PBEsol, and then, with r²SCAN, the best at each charge that the defect held. A relaxation stops, often at its first step in the second functional, once it is predicted to gain under 4 meV more in the first or 8 meV in the second (16 after its first step), and that gain is counted. One that runs out of steps may have up to 50 meV left. The size correction (after Kumagai and Oba) uses a static permittivity of 8.8. Of the structures in PBEsol, 16 began from random distortions, at charges of +3, +2, +1 and 0. Where PBEsol left other forms near the best there, the lowest few were relaxed in r²SCAN too. Last, ten in PBEsol began from the best structure of a nearby charge. That stage found no clearly lower state that is counted. Afterwards the best structure was relaxed again in r²SCAN with another net moment: 2 μB at −1. Such starting structures were picked by the spins that a hybrid or a second code had found in a first pass, by close d orbitals, or by the next charge's new spin. That gave a lower state, in the first supercell by 0.38 eV at −1 (from 4 to 2 μB).", "Only the nearest neighbours are listed, so longer bonds may be left out.", "Every value leaves out spin–orbit coupling, which in r²SCAN narrows the host's gap by 0.12 eV (6%). It is strong in the 5d shell of Ta, so any level or spin that involves that shell is less sure.", "The host was relaxed with its symmetry kept. On a coarser k-mesh that both codes took, VASP's gap with the supercell's PAW files differs from our DFT code's in HSE06 by −0.017 eV (−0.7%), and in DD-RSH-CAM by −0.040 eV (−1.2%).", "DD-RSH-CAM's share of exact exchange comes from the electronic permittivity in r²SCAN, and wasn't made self-consistent. Fitted to the screening in the random-phase approximation on r²SCAN's bands, its inverse range is 1.21 Å⁻¹.", "The search can still miss a lower structure. In 91 settled defects of a random sample, twelve further random starting structures at each charge that they held lowered the least energy at some Fermi level by over 0.1 eV in 11, in r²SCAN's first supercell. The median of those falls was 0.4 eV (17% of the gap), and the largest 1.9 eV. Counting unstable charges too, 27 of 424 states fell by over 0.1 eV. This record's values include no such further random structures.", "To scale any error here, 0.1 eV is 3.8% of this crystal's gap in HSE06. The tests and other runs of ours that the methods' notes cite mostly used earlier builds of the programs."], "on r²SCAN": ["Aligned by the mean electrostatic potential, HSE06's valence-band top lies 0.35 eV below r²SCAN's, and its conduction-band bottom 0.17 eV above r²SCAN's, whose gap is 2.12 eV with the supercell's settings. Unless it is said below, a deep level stays put while those edges move, so its depth changes by that edge's shift.", "With r²SCAN, VASP also relaxed the states that are stable or nearly so in a larger supercell, of 96 atoms whose images lie 14.1 Å apart, and corrected them likewise. That changed their energies by −0.09 eV at +3, −0.05 eV at +2, −0.03 eV at +1 and −0.02 eV at 0. The results include those changes, while the structures and the relaxation that follows a capture are the first cell's. Any other charge takes the change of the nearest one that was repeated. Counting from the valence-band top, the first cell alone gave (+3/+2) at 0.65 eV; (+2/+1) at 1.08 eV; (+1/0) not settled.", "The level (+1/0) isn't given: a further electron may well be held like the one before it, but this method can't show how deeply. It isn't known whether the defect can turn negative.", "At a charge of +3, it has 4 Se at 2.45 Å, where Mg had 4 Se at 2.55 Å. At a charge of +2, with one unpaired electron and 85% of the atoms' spin on one Ta, it has 4 Se at 2.48 Å, where Mg had 4 Se at 2.55 Å. At a charge of +1, with two unpaired electrons and 86% of the atoms' spin on one Ta, it has 4 Se at 2.53 Å, where Mg had 4 Se at 2.55 Å.", "These energies put the crystal 14 meV per atom above its competing phases of other formulas, which is within the functional's error, so it is taken as level with them, which narrows the chemical potentials' range or fixes them.", "At a charge of +2 the defect can capture an electron from the conduction-band bottom, which frees 1.54 eV. The atoms then move, by 2.1 amu^½ Å in mass-weighted distance, and give 0.29 eV to phonons, so the emission peaks at 1.26 eV. Of that relaxation, 0.09 eV is the correction for the cell's size, mostly for the ions' polarisation beyond it. The motion and its forces are only those within the cell. By the forces that set off that motion, the phonons' mean energy is 23 meV, and so the Huang–Rhys factor is 12. That makes the band 0.19 eV wide at half its height in the cold, and 0.30 eV at 300 K. The two states' parabolas cross 1.4 eV up, which is the classical barrier to capture without light. Any error in HSE06's gap passes into these energies. Stiff modes rule the phonons' mean energy, so the Huang–Rhys factor is a lower bound. This isn't the light of a transition within Ta's own d or f shells, which wasn't calculated. In our tests of an earlier version of this method in GaN, emission peaks were 0.15 to 0.9 eV too low, or 4 to 26% of its gap.", "Where Ta has a partly filled d or f shell, its levels are less sure, since r²SCAN misplaces such a shell.", "These further numbers aren't settled. By r²SCAN's own states, at +3, +2, +1, 0, −1, −2 and −3, (+1/0) lies 0.07 eV inside the conduction band.", "These numbers aren't settled, and are only for information. With the Fermi level at the valence-band top, the formation energy came out at 3.12 eV or less at a charge of 0. A bound isn't a run's energy, but that of the next charge with a weakly bound carrier added.", "With the Fermi level at the valence-band top, the formation energy is 6.09 eV at a charge of −1, 9.15 eV at −2 and 12.29 eV at −3. By these runs those charges are never stable, and in a larger cell the defect may not keep them.", "With the Fermi level less than 0.43 eV above the valence-band top its energy is below zero, so it would form until it had pushed the Fermi level back.", "The size correction reaches 1.8 eV in the first supercell, so the energy at a charge of +3 is less sure. HSE06 often makes so wide a gap too narrow, by a few tenths of an eV or, in the widest, by over 2 eV, so levels may lie further from one edge or both than is given, and one just inside the true gap may be missed. The edges' error also passes into the formation energies of charged states, and of those with a shallow or localised carrier.", "The chemical potentials rest on energies at 0 K in r²SCAN, by our DFT code, of the elements, the host and any competing phases, each relaxed within its symmetry and searched for lower magnetic states in small cells. Those phases were picked from lists of known and predicted crystals by earlier calculations and learned potentials' estimates, so one may have been missed. Unmeasured cells that seem to be only the host with a little of the guest weren't counted.", "The potentials depend on a compound of which our lists have no measured structure. If it isn't really so stable, the defect would usually cost less."], "on HSE06": ["Our DFT code then relaxed the perfect cell and ten of the defect's structures in HSE06, on the same lattice. The perfect cell's atoms hardly moved. The valence-band top and the gap of 2.64 eV are HSE06's by our DFT code for the crystal's own cell, whose atoms were relaxed likewise, but on a k-mesh and with its symmetry kept. That hardly changed the gap.", "At each structure's end our DFT code searched for a lower electronic state, with the net spin free. The atoms were held in that search, so it can miss a state that is lower only once they have moved. At a charge of −1 the state that counts is that search's, with two unpaired electrons, and lies 0.64 eV below the state with no net spin from which the search began, which is part of its gain on relaxing.", "With r²SCAN, VASP also relaxed the states that are stable or nearly so in a larger supercell, of 96 atoms whose images lie 14.1 Å apart, and corrected them likewise. That changed their energies by −0.09 eV at +3, −0.05 eV at +2, −0.03 eV at +1 and −0.02 eV at 0. HSE06 wasn't run in that cell, and its energies at those charges are given the same changes. Any other charge takes the change of the nearest one that was repeated.", "As the Fermi level rises through the gap, the defect's charge goes from +3 to +2, then +1, then 0. (+3/+2) lies 0.58 eV above the valence-band top and 2.06 eV below the conduction-band bottom. (+2/+1) lies 1.08 eV above the valence-band top and 1.56 eV below the conduction-band bottom. (+1/0) isn't settled: at a charge of 0, a further electron may well be held like the one before it, but this method can't show by how much. It isn't known whether the defect can turn negative.", "Counting from the valence-band top, the study from r²SCAN's energies, in the same gap, has (+3/+2) at 0.69 eV; (+2/+1) at 1.10 eV; (+1/0) not settled.", "At a charge of +3, it has 4 Se at 2.43 Å, where Mg had 4 Se at 2.55 Å. At a charge of +2, with one unpaired electron and 77% of the atoms' spin on one Ta, it has 4 Se at 2.47 Å, where Mg had 4 Se at 2.55 Å. At a charge of +1, with two unpaired electrons and 76% of the atoms' spin on one Ta, it has 4 Se at 2.52 Å, where Mg had 4 Se at 2.55 Å.", "The defect's own relaxation in HSE06 gained 0.03 eV at +3, 0.00 eV at +2, 0.00 eV at +1, 0.01 eV at 0, 0.67 eV at −1, 0.01 eV at −2 and 0.02 eV at −3.", "At a charge of +2 the defect can capture an electron from the conduction-band bottom, which frees 1.56 eV. The atoms then move, by 2.1 amu^½ Å in mass-weighted distance, and give 0.32 eV to phonons, so the emission peaks at 1.24 eV. Of that relaxation, 0.09 eV is the correction for the cell's size, mostly for the ions' polarisation beyond it. The motion and its forces are only those within the cell. By the forces that set off that motion, the phonons' mean energy is 24 meV, and so the Huang–Rhys factor is 13. That makes the band 0.21 eV wide at half its height in the cold, and 0.31 eV at 300 K. The two states' parabolas cross 1.2 eV up, which is the classical barrier to capture without light. Any error in HSE06's gap passes into these energies. Stiff modes rule the phonons' mean energy, so the Huang–Rhys factor is a lower bound. This isn't the light of a transition within Ta's own d or f shells, which wasn't calculated. This hybrid's light, as it's calculated here, wasn't checked against measurement.", "Where Ta has a partly filled d or f shell, its levels are less sure, since its starting structures and spins come from semilocal functionals, and a hybrid too can misplace such a shell.", "These further numbers aren't settled. By HSE06's own states, at +3, +2, +1, 0, −1, −2 and −3, (+1/0) lies 0.03 eV inside the conduction band.", "HSE06 often makes so wide a gap too narrow, by a few tenths of an eV or, in the widest, by over 2 eV, so levels may lie further from one edge or both than is given, and one just inside the true gap may be missed."], "on DD-RSH-CAM": ["Our DFT code then relaxed the perfect cell and eleven of the defect's structures in DD-RSH-CAM, on the same lattice. The perfect cell's atoms moved by up to 0.02 Å, which gained 0.03 eV, and the defect's structures were given the same moves beforehand. The valence-band top and the gap of 3.37 eV are DD-RSH-CAM's by our DFT code for the crystal's own cell, whose atoms were relaxed likewise, but on a k-mesh and with its symmetry kept. That widened the gap by 0.01 eV. DD-RSH-CAM's share of exact exchange falls from 100% at short range to 17% at long range, which is the inverse of the crystal's electronic permittivity, and is half way between at 0.4 Å.", "At each structure's end our DFT code searched for a lower electronic state, with the net spin free. The atoms were held in that search, so it can miss a state that is lower only once they have moved. At a charge of −1 the state that counts is that search's, with two unpaired electrons, and lies 0.73 eV below the state with no net spin from which the search began, which is part of its gain on relaxing.", "With r²SCAN, VASP also relaxed the states that are stable or nearly so in a larger supercell, of 96 atoms whose images lie 14.1 Å apart, and corrected them likewise. That changed their energies by −0.09 eV at +3, −0.05 eV at +2, −0.03 eV at +1 and −0.02 eV at 0. DD-RSH-CAM wasn't run in that cell, and its energies at those charges are given the same changes. Any other charge takes the change of the nearest one that was repeated.", "As the Fermi level rises through the gap, the defect's charge goes from +3 to +2, then +1, then 0. (+3/+2) lies 0.79 eV above the valence-band top and 2.59 eV below the conduction-band bottom. (+2/+1) lies 1.30 eV above the valence-band top and 2.07 eV below the conduction-band bottom. (+1/0) lies 3.03 eV above the valence-band top and 0.34 eV below the conduction-band bottom. No negative state was found to be stable in the gap (though the crossing (0/−1) lies only 0.13 eV inside the conduction band).", "Counting from the valence-band top, the study from r²SCAN's energies, in HSE06's gap of 2.6 eV, has (+3/+2) at 0.69 eV; (+2/+1) at 1.10 eV; (+1/0) not settled. That puts (+3/+2) 1.95 eV and (+2/+1) 1.54 eV below HSE06's conduction-band bottom.", "At a charge of +3, it has 4 Se at 2.42 Å, where Mg had 4 Se at 2.53 Å. At a charge of +2, with one unpaired electron and 79% of the atoms' spin on one Ta, it has 4 Se at 2.48 Å, where Mg had 4 Se at 2.53 Å. At a charge of +1, with two unpaired electrons and 78% of the atoms' spin on one Ta, it has 4 Se at 2.54 Å, where Mg had 4 Se at 2.53 Å. At a charge of 0, with three unpaired electrons and 73% of the atoms' spin on one Ta, it has 4 Se at 2.52 to 2.60 Å, where Mg had 4 Se at 2.53 Å, and lies 0.4 Å off the site.", "The defect's own relaxation in DD-RSH-CAM gained 0.02 eV at +3, 0.00 eV at +2, 0.00 eV at +1, 0.01 eV at 0, 0.79 eV at −1, 0.04 eV at −2 and 0.06 eV at −3.", "At a charge of +2 the defect can capture an electron from the conduction-band bottom, which frees 2.07 eV. The atoms then move, by 2.1 amu^½ Å in mass-weighted distance, and give 0.32 eV to phonons, so the emission peaks at 1.76 eV. Of that relaxation, 0.09 eV is the correction for the cell's size, mostly for the ions' polarisation beyond it. The motion and its forces are only those within the cell. By the forces that set off that motion, the phonons' mean energy is 24 meV, and so the Huang–Rhys factor is 13. That makes the band 0.21 eV wide at half its height in the cold, and 0.31 eV at 300 K. The two states' parabolas cross 2.4 eV up, which is the classical barrier to capture without light. Any error in DD-RSH-CAM's gap passes into these energies. Stiff modes rule the phonons' mean energy, so the Huang–Rhys factor is a lower bound. This isn't the light of a transition within Ta's own d or f shells, which wasn't calculated. This hybrid's light, as it's calculated here, wasn't checked against measurement.", "Where Ta has a partly filled d or f shell, its levels are less sure, since its starting structures and spins come from semilocal functionals, and a hybrid too can misplace such a shell."]}, "run_times": ["HSE06 single point, with a search for lower states, in our DFT code, 2 runs (48 atoms): 113 to 209 s each on 8 vCPUs (AMD EPYC, Intel Xeon).", "HSE06 relaxation, with a search for lower states, in our DFT code, 11 runs (48 atoms): 54 to 674 s each on 8 vCPUs (AMD EPYC, Intel Xeon).", "HSE06 band edges of the host in our DFT code (8 atoms): 8 s on 16 vCPUs (AMD EPYC).", "HSE06 relaxation of the host's own cell in our DFT code (8 atoms): 14 s on 8 vCPUs (AMD EPYC).", "HSE06 band edges of the host in our DFT code (8 atoms): 13 s on 8 vCPUs (AMD EPYC).", "DD-RSH-CAM single point, with a search for lower states, in our DFT code, 2 runs (48 atoms): 151 to 264 s each on 8 vCPUs (AMD EPYC).", "DD-RSH-CAM relaxation, with a search for lower states, in our DFT code, 12 runs (48 atoms): 108 to 1,704 s each on 8 vCPUs (AMD EPYC, Intel Xeon).", "DD-RSH-CAM band edges of the host in our DFT code (8 atoms): 13 s on 16 vCPUs (AMD EPYC).", "DD-RSH-CAM relaxation of the host's own cell in our DFT code (8 atoms): 32 s on 8 vCPUs (Intel Xeon).", "DD-RSH-CAM band edges of the host in our DFT code (8 atoms): 18 s on 8 vCPUs (Intel Xeon).", "HSE06 single point of a reference in our DFT code, 2 runs (1 to 2 atoms): 13 to 17 s each on 8 vCPUs (AMD EPYC).", "r²SCAN single point, with a search for lower states, in our DFT code, 4 runs (48 atoms): 33 to 122 s each on 8 vCPUs (AMD EPYC, Intel Xeon).", "r²SCAN single point of a reference in our DFT code, 2 runs (1 to 2 atoms): 3 to 16 s each on 8 vCPUs (AMD EPYC, Intel Xeon).", "G₀W₀ of the host in our DFT code (8 atoms): 21 s on 16 vCPUs (Intel Xeon).", "G₀W₀ of a doped supercell in our DFT code (48 atoms): 75 s on 16 vCPUs (AMD EPYC)."]}